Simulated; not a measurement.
{"film": "amorphous In–Ga–Zn oxide (In:Ga:Zn = 2:1:1)", "defect": "an oxygen vacancy", "method": "Plane-wave PAW DFT in VASP 6.6.1, with the potentials In_d, Ga_d_GW, Zn, O and H, at 450 eV, in a periodic amorphous cell of about 72 metal atoms, made self-consistent at the one k-point (¼, ¼, ¼). Each run begins with a rough one in PBEsol, which in a charged cell gives a BRMIX warning, as it starts from neutral atoms. Every run is a single point at a structure that r²SCAN relaxed in our DFT code, in a cell that a learned potential had quenched. A defect's structure is a minimum from a search about one site. It needn't be the lowest there, nor its charge the stable one. The cell has one defect for about 100 O, and a uniform background cancels any charge. Its O are matched to the perfect film's by the least movement, which also names any vacant site, and a distance from the defect is from the nearest of that site and its H. The O K edge is the absorption of X-rays by one O's 1s electron, in the dipole approximation, as the mean of three polarisations. The cell is made self-consistent, without spin, with a whole 1s electron or half of one taken from that O and from the cell, in the meta-GGA r²SCAN or LAK. With that density held, the empty levels are found at four special k-points. A line's energy is its level, plus the cost in total energy of the whole hole in the same functional, plus one constant for each method, which puts crystalline ZnO's highest peak at 537.6 eV, the median of seven published spectra, which span 1.1 eV. Lines are Gaussians, 1 eV wide at half height, and there are no vibrations or excitations of a second electron. Everything is for 528 to 548 eV. The edge is where the cross-section first reaches 0.25 Mb, the mean energy is weighted by it, and a peak is a maximum that stands out by 3% of the highest. An initial-state shift is the depth of r²SCAN's 1s level with no hole, less the mean in the perfect cell. For that, the levels of the half of the atoms that lie furthest from the defect are aligned with the perfect cell's. The O is the hydroxyl's, or at a vacancy the one within 4 Å whose level the vacancy changes most, up or down. It's compared with the O at the same site of the perfect film. A film's spectrum would be the mean over all its O. In, Ga and Zn count as bonded to O within 2.65, 2.35 and 2.5 Å, and to H within 2.45, 2.2 and 2.25, and H to O within 1.3. Sites with no such form, which can be most of them, give no value. Two sites that lead to one form count once, and a quantity is over those that have it in all its methods.", "film's_making": "The film is modelled by 8 cubic, periodic and stoichiometric cells of 171 atoms, with no surface and no hydrogen of their own. A learned potential cooled each from a melt, at 10 K/ps from 1,900 to 700 K, at no pressure. r²SCAN relaxed the cells to zero pressure, though a cube keeps a shear stress of about 1 GPa, and aged them: it put a vacancy (neutral, and +2) or a proton at each O, or a hydride beside each metal atom, relaxed, undid that and relaxed again, and kept any form that was over 0.04 eV lower with no O–O or metal–metal bond. A wider search can still find lower ones. A sputtered or ALD film isn't made so, and its structure may differ.", "known_errors": "At three sites in r²SCAN with a whole hole, a 3×3×3 mesh in place of the four k-points changed the cross-section by 1% on average, and moved the edge and peaks by at most 0.1 eV, though a faint peak can come or go. No larger cell was tried, and no second code has repeated a spectrum.", "lab_check": "Six measured peaks of crystalline β-Ga₂O₃, In₂O₃ and Mg(OH)₂ were compared with our nearest ones. On the scale that we had fixed beforehand, from the highest peaks of ZnO and MgO, r²SCAN's with a whole hole were 1.0 eV off on average, or 30% of the peaks' spacing, which misses our bar of 15%. That matched different peaks of MgO, so after seeing the spectra we set the scale here on ZnO alone. On it the miss is 0.5 eV (15%) with a whole hole in either functional, which is no fresh test. Half a hole does as well on the oxides, but gives no separate first peak in the hydroxide. The heights weren't checked, and we found no measured spectrum of a film like these or of a defect.", "summary_of": "O K edges", "density_g/cm³": 6.1, "cells": 8, "the change from the perfect film in the edge of the most changed O within 4 Å at charge +2, in eV": {"values": 34, "how_many_of_those_are_of_a_form_that": {"lies over another that a wider search found at its site": 4, "relaxes to another structure in HSE06": 1, "leaves a lasting rearrangement of the film": 16}, "mean": {"r²SCAN, whole hole": -0.07, "r²SCAN, half a hole": -0.15, "LAK, whole hole": -0.11}, "standard_deviation": {"r²SCAN, half a hole": 0.45, "LAK, whole hole": 0.4}, "least": {"r²SCAN, whole hole": -1.05, "r²SCAN, half a hole": -1.34, "LAK, whole hole": -1.23}, "most": {"r²SCAN, whole hole": 0.59, "r²SCAN, half a hole": 0.58, "LAK, whole hole": 0.62}, "mean_by_the_atom's_neighbours,_or_for_a_hydroxyl's_H_by_its_O's": {"In2Ga (4 values)": {"r²SCAN, whole hole": -0.17, "r²SCAN, half a hole": -0.2, "LAK, whole hole": -0.23}, "In2GaZn (4 values)": {"r²SCAN, whole hole": 0.02, "r²SCAN, half a hole": -0.08, "LAK, whole hole": 0.02}, "In2Zn2 (3 values)": {"r²SCAN, whole hole": -0.27, "r²SCAN, half a hole": -0.26, "LAK, whole hole": -0.37}, "In3Ga (3 values)": {"r²SCAN, whole hole": -0.13, "r²SCAN, half a hole": -0.2, "LAK, whole hole": -0.17}, "InGaZn (6 values)": {"r²SCAN, whole hole": -0.06, "r²SCAN, half a hole": -0.23, "LAK, whole hole": -0.08}}}, "the change from the perfect film in the edge of the most changed O within 4 Å at charge 0, in eV": {"values": 33, "how_many_of_those_are_of_a_form_that": {"leaves a lasting rearrangement of the film": 4, "is shallow in r²SCAN, and may ionise in a larger cell": 3, "lies over another that a wider search found at its site": 1}, "mean": {"r²SCAN, whole hole": -0.33, "r²SCAN, half a hole": -0.42, "LAK, whole hole": -0.35}, "standard_deviation": {"r²SCAN, whole hole": 0.34, "LAK, whole hole": 0.35}, "mean_by_the_atom's_neighbours,_or_for_a_hydroxyl's_H_by_its_O's": {"In2Ga (4 values)": {"r²SCAN, whole hole": -0.29, "r²SCAN, half a hole": -0.37, "LAK, whole hole": -0.29}, "In2GaZn (6 values)": {"r²SCAN, whole hole": -0.1, "r²SCAN, half a hole": -0.19, "LAK, whole hole": -0.11}, "In2Zn (4 values)": {"r²SCAN, whole hole": -0.64, "r²SCAN, half a hole": -0.75, "LAK, whole hole": -0.66}, "In3 (3 values)": {"r²SCAN, whole hole": -0.53, "r²SCAN, half a hole": -0.63, "LAK, whole hole": -0.54}, "In3Zn (3 values)": {"r²SCAN, whole hole": -0.04, "r²SCAN, half a hole": -0.15, "LAK, whole hole": -0.05}, "In4 (3 values)": {"r²SCAN, whole hole": -0.16, "r²SCAN, half a hole": -0.2, "LAK, whole hole": -0.18}, "InGaZn2 (3 values)": {"r²SCAN, whole hole": -0.21, "r²SCAN, half a hole": -0.25, "LAK, whole hole": -0.22}}}, "the change from the perfect film in the mean energy of the most changed O within 4 Å at charge +2, in eV": {"values": 34, "how_many_of_those_are_of_a_form_that": {"lies over another that a wider search found at its site": 4, "relaxes to another structure in HSE06": 1, "leaves a lasting rearrangement of the film": 16}, "mean": {"r²SCAN, whole hole": -0.08, "r²SCAN, half a hole": -0.14, "LAK, whole hole": -0.1}, "standard_deviation": {"r²SCAN, whole hole": 0.26, "r²SCAN, half a hole": 0.27, "LAK, whole hole": 0.25}, "least": {"r²SCAN, whole hole": -0.51, "r²SCAN, half a hole": -0.6, "LAK, whole hole": -0.49}, "most": {"r²SCAN, whole hole": 0.57, "r²SCAN, half a hole": 0.62, "LAK, whole hole": 0.56}, "mean_by_the_atom's_neighbours,_or_for_a_hydroxyl's_H_by_its_O's": {"In2Ga (4 values)": {"r²SCAN, whole hole": -0.13, "r²SCAN, half a hole": -0.19, "LAK, whole hole": -0.17}, "In2GaZn (4 values)": {"r²SCAN, whole hole": -0.09, "r²SCAN, half a hole": -0.14, "LAK, whole hole": -0.1}, "In2Zn2 (3 values)": {"r²SCAN, whole hole": -0.09, "r²SCAN, half a hole": -0.12, "LAK, whole hole": -0.11}, "In3Ga (3 values)": {"r²SCAN, whole hole": -0.3, "r²SCAN, half a hole": -0.35, "LAK, whole hole": -0.33}, "InGaZn (6 values)": {"r²SCAN, whole hole": 0.11, "r²SCAN, half a hole": 0.04, "LAK, whole hole": 0.08}}}, "the change from the perfect film in the mean energy of the most changed O within 4 Å at charge 0, in eV": {"values": 33, "how_many_of_those_are_of_a_form_that": {"leaves a lasting rearrangement of the film": 4, "is shallow in r²SCAN, and may ionise in a larger cell": 3, "lies over another that a wider search found at its site": 1}, "mean": {"r²SCAN, whole hole": -0.03, "r²SCAN, half a hole": -0.14, "LAK, whole hole": -0.03}, "standard_deviation": {"r²SCAN, whole hole": 0.2, "r²SCAN, half a hole": 0.22, "LAK, whole hole": 0.2}, "least": {"r²SCAN, whole hole": -0.53, "r²SCAN, half a hole": -0.64, "LAK, whole hole": -0.5}, "most": {"r²SCAN, whole hole": 0.53, "r²SCAN, half a hole": 0.42, "LAK, whole hole": 0.52}, "mean_by_the_atom's_neighbours,_or_for_a_hydroxyl's_H_by_its_O's": {"In2Ga (4 values)": {"r²SCAN, whole hole": 0.11, "r²SCAN, half a hole": 0.08, "LAK, whole hole": 0.11}, "In2GaZn (6 values)": {"r²SCAN, whole hole": -0.1, "r²SCAN, half a hole": -0.21, "LAK, whole hole": -0.1}, "In2Zn (4 values)": {"r²SCAN, whole hole": -0.05, "r²SCAN, half a hole": -0.19, "LAK, whole hole": -0.05}, "In3 (3 values)": {"r²SCAN, whole hole": 0.01, "r²SCAN, half a hole": -0.07, "LAK, whole hole": 0.01}, "In3Zn (3 values)": {"r²SCAN, whole hole": -0.22, "r²SCAN, half a hole": -0.33, "LAK, whole hole": -0.22}, "In4 (3 values)": {"r²SCAN, whole hole": -0.04, "r²SCAN, half a hole": -0.18, "LAK, whole hole": -0.03}, "InGaZn2 (3 values)": {"r²SCAN, whole hole": 0.01, "r²SCAN, half a hole": -0.08, "LAK, whole hole": 0.01}}}, "the edge of the most changed O within 4 Å at charge +2, in eV": {"values": 34, "how_many_of_those_are_of_a_form_that": {"lies over another that a wider search found at its site": 4, "relaxes to another structure in HSE06": 1, "leaves a lasting rearrangement of the film": 16}, "mean": {"r²SCAN, whole hole": 531.74, "r²SCAN, half a hole": 531.6, "LAK, whole hole": 531.64}, "standard_deviation": {"r²SCAN, whole hole": 0.48, "r²SCAN, half a hole": 0.53, "LAK, whole hole": 0.5}, "least": {"r²SCAN, whole hole": 530.33, "r²SCAN, half a hole": 530.27, "LAK, whole hole": 530.07}, "most": {"r²SCAN, whole hole": 532.82, "r²SCAN, half a hole": 532.92, "LAK, whole hole": 532.72}, "mean_by_the_atom's_neighbours,_or_for_a_hydroxyl's_H_by_its_O's": {"In2Ga (4 values)": {"r²SCAN, whole hole": 531.79, "r²SCAN, half a hole": 531.67, "LAK, whole hole": 531.71}, "In2GaZn (4 values)": {"r²SCAN, whole hole": 531.98, "r²SCAN, half a hole": 531.78, "LAK, whole hole": 531.9}, "In2Zn2 (3 values)": {"r²SCAN, whole hole": 531.19, "r²SCAN, half a hole": 531.04, "LAK, whole hole": 531.0}, "In3Ga (3 values)": {"r²SCAN, whole hole": 531.44, "r²SCAN, half a hole": 531.26, "LAK, whole hole": 531.31}, "InGaZn (6 values)": {"r²SCAN, whole hole": 531.69, "r²SCAN, half a hole": 531.5, "LAK, whole hole": 531.62}}}, "the edge of the most changed O within 4 Å at charge 0, in eV": {"values": 33, "how_many_of_those_are_of_a_form_that": {"leaves a lasting rearrangement of the film": 4, "is shallow in r²SCAN, and may ionise in a larger cell": 3, "lies over another that a wider search found at its site": 1}, "mean": {"r²SCAN, whole hole": 531.43, "r²SCAN, half a hole": 531.23, "LAK, whole hole": 531.36}, "standard_deviation": {"r²SCAN, half a hole": 0.42}, "mean_by_the_atom's_neighbours,_or_for_a_hydroxyl's_H_by_its_O's": {"In2Ga (4 values)": {"r²SCAN, whole hole": 531.72, "r²SCAN, half a hole": 531.55, "LAK, whole hole": 531.71}, "In2GaZn (6 values)": {"r²SCAN, whole hole": 531.72, "r²SCAN, half a hole": 531.55, "LAK, whole hole": 531.65}, "In2Zn (4 values)": {"r²SCAN, whole hole": 530.98, "r²SCAN, half a hole": 530.75, "LAK, whole hole": 530.91}, "In3 (3 values)": {"r²SCAN, whole hole": 531.05, "r²SCAN, half a hole": 530.85, "LAK, whole hole": 531.01}, "In3Zn (3 values)": {"r²SCAN, whole hole": 531.39, "r²SCAN, half a hole": 531.17, "LAK, whole hole": 531.32}, "In4 (3 values)": {"r²SCAN, whole hole": 531.31, "r²SCAN, half a hole": 531.08, "LAK, whole hole": 531.24}, "InGaZn2 (3 values)": {"r²SCAN, whole hole": 531.84, "r²SCAN, half a hole": 531.68, "LAK, whole hole": 531.76}}}, "the mean energy of the most changed O within 4 Å at charge +2, in eV": {"values": 34, "how_many_of_those_are_of_a_form_that": {"lies over another that a wider search found at its site": 4, "relaxes to another structure in HSE06": 1, "leaves a lasting rearrangement of the film": 16}, "mean": {"r²SCAN, whole hole": 538.49, "r²SCAN, half a hole": 538.68, "LAK, whole hole": 538.45}, "standard_deviation": {"r²SCAN, whole hole": 0.26, "r²SCAN, half a hole": 0.31, "LAK, whole hole": 0.26}, "least": {"r²SCAN, whole hole": 537.96, "r²SCAN, half a hole": 538.07, "LAK, whole hole": 537.9}, "most": {"r²SCAN, whole hole": 539.03, "r²SCAN, half a hole": 539.28, "LAK, whole hole": 538.95}, "mean_by_the_atom's_neighbours,_or_for_a_hydroxyl's_H_by_its_O's": {"In2Ga (4 values)": {"r²SCAN, whole hole": 538.41, "r²SCAN, half a hole": 538.58, "LAK, whole hole": 538.36}, "In2GaZn (4 values)": {"r²SCAN, whole hole": 538.61, "r²SCAN, half a hole": 538.87, "LAK, whole hole": 538.58}, "In2Zn2 (3 values)": {"r²SCAN, whole hole": 538.39, "r²SCAN, half a hole": 538.5, "LAK, whole hole": 538.33}, "In3Ga (3 values)": {"r²SCAN, whole hole": 538.37, "r²SCAN, half a hole": 538.49, "LAK, whole hole": 538.33}, "InGaZn (6 values)": {"r²SCAN, whole hole": 538.58, "r²SCAN, half a hole": 538.79, "LAK, whole hole": 538.51}}}, "the mean energy of the most changed O within 4 Å at charge 0, in eV": {"values": 33, "how_many_of_those_are_of_a_form_that": {"leaves a lasting rearrangement of the film": 4, "is shallow in r²SCAN, and may ionise in a larger cell": 3, "lies over another that a wider search found at its site": 1}, "mean": {"r²SCAN, whole hole": 538.44, "r²SCAN, half a hole": 538.55, "LAK, whole hole": 538.42}, "standard_deviation": {"r²SCAN, whole hole": 0.28, "r²SCAN, half a hole": 0.31, "LAK, whole hole": 0.28}, "least": {"r²SCAN, whole hole": 537.87, "r²SCAN, half a hole": 537.92, "LAK, whole hole": 537.81}, "most": {"r²SCAN, whole hole": 539.02, "r²SCAN, half a hole": 539.29, "LAK, whole hole": 539.03}, "mean_by_the_atom's_neighbours,_or_for_a_hydroxyl's_H_by_its_O's": {"In2Ga (4 values)": {"r²SCAN, whole hole": 538.63, "r²SCAN, half a hole": 538.83, "LAK, whole hole": 538.62}, "In2GaZn (6 values)": {"r²SCAN, whole hole": 538.39, "r²SCAN, half a hole": 538.54, "LAK, whole hole": 538.36}, "In2Zn (4 values)": {"r²SCAN, whole hole": 538.38, "r²SCAN, half a hole": 538.46, "LAK, whole hole": 538.34}, "In3 (3 values)": {"r²SCAN, whole hole": 538.17, "r²SCAN, half a hole": 538.18, "LAK, whole hole": 538.16}, "In3Zn (3 values)": {"r²SCAN, whole hole": 538.34, "r²SCAN, half a hole": 538.38, "LAK, whole hole": 538.32}, "In4 (3 values)": {"r²SCAN, whole hole": 538.35, "r²SCAN, half a hole": 538.33, "LAK, whole hole": 538.34}, "InGaZn2 (3 values)": {"r²SCAN, whole hole": 538.68, "r²SCAN, half a hole": 538.85, "LAK, whole hole": 538.66}}}}